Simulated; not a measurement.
{"material": "Ti₃Au on diamond(111)", "family": "contacts to diamond", "design": {"semiconductor": "diamond", "face": "(111)", "contact": "Ti3Au", "termination": null}, "name": "Ti₃Au on diamond(111)", "semiconductor": "diamond", "semiconductor_face": "(111)", "contact": "Ti3Au", "contact_structure": "relaxed from COD 1510314", "contact_space_group": "Pm-3n", "spin": "none, so any magnetic order is left out", "terminating_element": null, "segregated_element": null, "method": "Periodic cells of alternating semiconductor and contact, each with two interfaces and its own orientation of the contact, which takes the strain. The learned potential PET-MAD chose each cell's endings and arrangement. Our DFT code then relaxed all but the semiconductor's middle in r²SCAN (PAW, 480 eV). A barrier joins r²SCAN's Fermi level to the bulk's HSE06 band edges through the electrostatic potential in that middle, with spin–orbit coupling in the valence edge. It and the interface energy are means of the cell's two interfaces. The interface energy is against the bulk semiconductor and the strained contact, whose strain energy is the learned potential's, at the chemical potentials given, which are in the middle of any range that is left free, and against the pure element for any added atoms. That with no reservoir has each cell at the potentials that favour it least, of those that the two crystals allow. A relaxation has settled once its forces are under 0.12 eV/Å and the next step promises under 0.03 eV, or once they are under 0.35 eV/Å and two steps have gained under 0.03 eV.", "check_against_measurements": {"summary": "This method failed its comparison with measurements on such contacts. Against published hole barriers of 38 contacts on bare or terminated diamond, it was 0.62 eV off (root mean square), and 0.31 eV too high on average. The difference between two contacts or terminations was 0.66 eV off, which ties with the 0.67 eV of predicting none. Compounds and interface energies are unchecked. That comparison came before terminated faces were made to keep their order, and a rerun of most of those cases was no better. The calculated gap is 5.30 eV, against a measured 5.47 (as quoted by Baumann and Nemanich, Journal of Applied Physics 83, 2072, 1998). So these values are this method's, and aren't known to be a real contact's.", "properties": {}}, "notes": ["every interface is clean and at 0 K; the search lets the outer 3 to 4 Å of each crystal mix, which for a reactive metal can take up most or all of the contact, as that may be only 11 Å thick", "the search is short and can miss the lowest arrangement, and the barriers have no image lowering or band bending", "the k-mesh is shifted to leave out the zone's centre, so states at a band's very edge aren't sampled; a negative barrier means that the Fermi level lies in the band, and its size is rough", "VASP supplied the band edges' small steps from the k-mesh to the true extrema, and the spin–orbit shift"], "electron_barrier_eV": 3.88, "hole_barrier_eV": 1.42, "hse06_band_gap_eV": 5.3, "interface_energy_J_per_m2": 2.52, "interface_energy_with_no_reservoir_J_per_m2": 2.65, "values_are": "means over the cells", "cells_without_a_result": 0, "barrier_standard_error_eV": 0.11, "barrier_standard_error_is": "from these cells' scatter", "chemical_potentials_against_the_elements_eV": {"C": 0.0, "Ti": -0.27, "Au": -0.8}, "cells": [{"contact_face": "(111)", "contact_strains_percent": [5.1, 5.1], "area_angstrom2": 49.4, "formula": "C180Au9Ti29", "electron_barrier_eV": 3.77, "hole_barrier_eV": 1.53, "interface_energy_J_per_m2": 2.53, "rough_electron_barriers_at_the_semiconductors_upper_and_lower_faces_from_the_field_in_its_middle_eV": [3.7, 3.83], "k_mesh": [4, 4, 1], "largest_force_eV_per_angstrom": 0.236, "relaxation_settled": true, "thickest_mixed_layer_angstrom": 0.0, "contact_atoms": 38, "contact_atoms_over_3.6_angstrom_from_the_semiconductors": 23, "structure_from_the_learned_potential": {"lattice_angstrom": [[7.553, 0.0, 0.0], [-3.777, 6.541, 0.0], [-0.902, 0.914, 33.522]], "species": ["Ti", "Ti", "Au", "Au", "Ti", "Ti", "Ti", "Ti", "Ti", "Ti", "C", "C", "C", "C", "C", "C", "C", "C", "C", "C", "C", "C", "C", "C", "C", "C", "C", "C", "C", "C", "C", "C", "C", "C", "C", "C", "C", "C", "C", "C", "C", "C", "C", "C", "C", "C", "C", "C", "C", "C", "C", "C", "C", "C", "C", "C", "C", "C", "C", "C", "C", "C", "C", "C", "C", "C", "C", "C", "C", "C", "C", "C", "C", "C", "C", "C", "C", "C", "C", "C", "C", "C", "C", "C", "C", "C", "C", "C", "C", "C", "C", "C", "C", "C", "C", "C", "C", "C", "C", "C", "C", "C", "C", "C", "C", "C", "C", "C", "C", "C", "C", "C", "C", "C", "C", "C", "C", "C", "C", "C", "C", "C", "C", "C", "C", "C", "C", "C", "C", "C", "C", "C", "C", "C", "C", "C", "C", "C", "C", "C", "C", "C", "C", "C", "C", "C", "C", "C", "C", "C", "C", "C", "C", "C", "C", "C", "C", "C", "C", "C", "C", "C", "C", "C", "C", "C", "C", "C", "C", "C", "C", "C", "C", "C", "C", "C", "C", "C", "C", "C", "C", "C", "C", "C", "C", "C", "C", "C", "C", "C", "Ti", "Ti", "Ti", "Ti", "Ti", "Ti", "Au", "Au", "Ti", "Ti", "Ti", "Au", "Ti", "Ti", "Ti", "Au", "Ti", "Ti", "Ti", "Au", "Ti", "Ti", "Ti", "Au", "Ti", "Ti", "Ti", "Au"], "cartesian_positions_angstrom": [[3.851, 4.199, -12.21], [4.693, 1.326, -12.267], [-0.704, 3.486, -12.16], [1.269, 0.709, -10.825], [1.22, 3.569, -10.284], [-0.022, 5.939, -10.276], [2.656, 5.848, -10.23], [-1.184, 1.992, -10.122], [3.522, 2.19, -10.185], [-2.412, 4.575, -10.125], [1.26, 5.094, -8.505], [5.031, 2.911, -8.491], [3.77, 0.736, -8.474], [1.263, 0.726, -8.453], [0.001, 2.902, -8.482], [2.499, 2.917, -8.46], [-1.236, 5.102, -8.455], [3.784, 5.098, -8.46], [6.304, 0.701, -8.449], [5.036, 1.444, -7.984], [-1.247, 3.64, -7.985], [2.508, 1.454, -7.977], [-2.51, 5.828, -7.976], [0.0, 5.829, -7.99], [1.253, 3.632, -7.997], [2.526, 5.809, -7.977], [0.015, 1.444, -7.982], [3.77, 3.643, -7.987], [5.036, 1.454, -6.412], [2.525, 1.457, -6.409], [-1.257, 3.638, -6.416], [-0.001, 5.83, -6.422], [-0.004, 1.462, -6.414], [2.524, 5.816, -6.416], [-2.518, 5.809, -6.409], [1.25, 3.632, -6.426], [3.772, 3.638, -6.42], [0.001, 4.372, -5.914], [2.509, 4.365, -5.916], [5.039, -0.002, -5.915], [2.512, 0.003, -5.91], [-2.518, 4.354, -5.903], [1.26, 2.177, -5.908], [3.786, 2.19, -5.907], [0.005, 0.008, -5.911], [-1.266, 2.185, -5.907], [-0.002, 4.358, -4.362], [5.042, -0.0, -4.366], [2.514, 4.363, -4.369], [1.262, 2.184, -4.363], [-2.517, 4.358, -4.361], [2.519, -0.0, -4.364], [3.777, 2.182, -4.364], [-0.002, -0.002, -4.365], [6.299, 2.181, -4.361], [5.037, 2.904, -3.849], [3.775, 5.085, -3.853], [6.297, 0.727, -3.848], [0.005, 2.905, -3.85], [-1.258, 5.086, -3.85], [1.257, 0.729, -3.854], [2.519, 2.911, -3.853], [1.257, 5.087, -3.854], [3.781, 0.728, -3.851], [5.036, 2.907, -2.313], [3.777, 5.088, -2.313], [6.294, 0.727, -2.313], [0.0, 2.907, -2.313], [-1.259, 5.088, -2.313], [1.259, 0.727, -2.313], [2.518, 2.907, -2.313], [1.259, 5.088, -2.313], [3.777, 0.727, -2.313], [-1.259, 3.634, -1.799], [-2.518, 5.814, -1.799], [0.0, 1.454, -1.799], [1.259, 3.634, -1.799], [0.0, 5.814, -1.799], [2.518, 1.454, -1.799], [3.777, 3.634, -1.799], [2.518, 5.814, -1.799], [5.036, 1.454, -1.799], [-1.259, 3.634, -0.257], [-2.518, 5.814, -0.257], [0.0, 1.454, -0.257], [1.259, 3.634, -0.257], [0.0, 5.814, -0.257], [2.518, 1.454, -0.257], [3.777, 3.634, -0.257], [2.518, 5.814, -0.257], [5.036, 1.454, -0.257], [0.0, 4.361, 0.257], [-1.259, 6.541, 0.257], [1.259, 2.18, 0.257], [2.518, 4.361, 0.257], [1.259, 6.541, 0.257], [3.777, 2.18, 0.257], [5.036, 4.361, 0.257], [0.0, 0.0, 0.257], [-1.259, 2.18, 0.257], [0.0, 4.361, 1.799], [-1.259, 6.541, 1.799], [1.259, 2.18, 1.799], [2.518, 4.361, 1.799], [1.259, 6.541, 1.799], [3.777, 2.18, 1.799], [5.036, 4.361, 1.799], [0.0, 0.0, 1.799], [-1.259, 2.18, 1.799], [1.259, 5.088, 2.313], [3.777, 0.727, 2.313], [2.518, 2.907, 2.313], [3.777, 5.088, 2.313], [6.294, 0.727, 2.313], [5.036, 2.907, 2.313], [-1.259, 5.088, 2.313], [1.259, 0.727, 2.313], [0.0, 2.907, 2.313], [1.258, 5.085, 3.85], [3.772, 0.728, 3.851], [2.519, 2.907, 3.852], [3.775, 5.089, 3.847], [6.296, 0.727, 3.851], [5.033, 2.908, 3.852], [-1.26, 5.088, 3.852], [1.258, 0.726, 3.851], [-0.002, 2.908, 3.853], [2.514, 1.454, 4.368], [-2.52, 5.813, 4.363], [0.001, 5.814, 4.364], [2.516, 5.814, 4.364], [5.034, 1.452, 4.362], [3.776, 3.638, 4.366], [1.259, 3.631, 4.366], [-1.261, 3.635, 4.363], [0.001, 1.454, 4.364], [-2.518, 5.816, 5.904], [-0.0, 5.817, 5.903], [2.515, 5.813, 5.905], [2.518, 1.452, 5.906], [3.775, 3.632, 5.906], [1.258, 3.635, 5.906], [-0.003, 1.452, 5.905], [-1.262, 3.632, 5.903], [5.03, 1.454, 5.903], [3.775, 2.18, 6.422], [-3.778, 6.539, 6.417], [1.258, 2.179, 6.412], [1.256, 6.541, 6.418], [-0.002, 4.362, 6.411], [5.033, 4.36, 6.414], [2.516, 4.36, 6.417], [2.52, 0.001, 6.42], [-1.264, 2.179, 6.419], [7.549, -0.003, 7.958], [3.776, 2.182, 7.969], [1.254, 2.182, 7.958], [5.028, -0.003, 7.961], [-0.006, 4.36, 7.956], [-2.518, 4.36, 7.958], [2.514, 4.361, 7.959], [2.515, 0.0, 7.964], [-1.256, 2.18, 7.966], [1.254, 0.726, 8.462], [3.776, 5.083, 8.464], [6.288, 0.72, 8.461], [-1.261, 5.088, 8.467], [1.252, 5.082, 8.465], [3.773, 0.732, 8.481], [2.515, 2.911, 8.47], [0.001, 2.907, 8.474], [5.039, 2.911, 8.474], [1.243, 0.726, 10.019], [6.294, 0.725, 10.014], [3.776, 5.094, 10.027], [-1.266, 5.102, 10.039], [2.509, 2.909, 10.044], [-0.004, 2.89, 10.042], [5.044, 2.905, 10.042], [1.263, 5.094, 10.036], [3.77, 0.745, 10.062], [-0.004, 5.842, 10.491], [2.498, 1.466, 10.531], [-2.529, 5.816, 10.526], [-0.014, 1.429, 10.527], [2.523, 5.807, 10.516], [-1.251, 3.64, 10.525], [5.043, 1.464, 10.527], [1.256, 3.625, 10.528], [3.78, 3.63, 10.541], [1.243, 0.684, 12.266], [0.056, 4.515, 12.114], [6.169, 0.599, 12.252], [5.206, 2.959, 12.302], [2.43, 2.894, 12.347], [3.789, 5.078, 12.34], [3.691, 0.479, 13.153], [-0.019, 2.503, 13.795], [1.583, 4.845, 14.485], [-1.575, 5.34, 14.465], [5.084, 1.529, 14.919], [3.956, 3.883, 15.077], [-0.348, 3.386, 16.162], [7.243, 0.24, 15.594], [2.153, 1.645, 15.663], [0.424, 6.127, 16.642], [5.251, 2.297, 17.474], [-2.318, 5.659, 17.248], [2.308, 3.928, 17.303], [0.5, 1.708, 18.084], [3.25, 1.174, 18.675], [-0.563, 4.489, 18.826], [2.329, 6.159, 18.637], [4.145, 3.985, 19.202], [1.333, 0.257, 20.404], [1.294, 3.173, 20.425], [6.282, 1.708, 20.367], [0.492, 6.145, 20.83]]}, "structure_relaxed_in_r2scan": {"lattice_angstrom": [[7.553, 0.0, 0.0], [-3.777, 6.541, 0.0], [-0.866, 0.942, 33.519]], "species": ["Ti", "Ti", "Au", "Au", "Ti", "Ti", "Ti", "Ti", "Ti", "Ti", "C", "C", "C", "C", "C", "C", "C", "C", "C", "C", "C", "C", "C", "C", "C", "C", "C", "C", "C", "C", "C", "C", "C", "C", "C", "C", "C", "C", "C", "C", "C", "C", "C", "C", "C", "C", "C", "C", "C", "C", "C", "C", "C", "C", "C", "C", "C", "C", "C", "C", "C", "C", "C", "C", "C", "C", "C", "C", "C", "C", "C", "C", "C", "C", "C", "C", "C", "C", "C", "C", "C", "C", "C", "C", "C", "C", "C", "C", "C", "C", "C", "C", "C", "C", "C", "C", "C", "C", "C", "C", "C", "C", "C", "C", "C", "C", "C", "C", "C", "C", "C", "C", "C", "C", "C", "C", "C", "C", "C", "C", "C", "C", "C", "C", "C", "C", "C", "C", "C", "C", "C", "C", "C", "C", "C", "C", "C", "C", "C", "C", "C", "C", "C", "C", "C", "C", "C", "C", "C", "C", "C", "C", "C", "C", "C", "C", "C", "C", "C", "C", "C", "C", "C", "C", "C", "C", "C", "C", "C", "C", "C", "C", "C", "C", "C", "C", "C", "C", "C", "C", "C", "C", "C", "C", "C", "C", "C", "C", "C", "C", "Ti", "Ti", "Ti", "Ti", "Ti", "Ti", "Au", "Au", "Ti", "Ti", "Ti", "Au", "Ti", "Ti", "Ti", "Au", "Ti", "Ti", "Ti", "Au", "Ti", "Ti", "Ti", "Au", "Ti", "Ti", "Ti", "Au"], "cartesian_positions_angstrom": [[3.804, 4.21, -12.295], [4.701, 1.329, -12.332], [-0.642, 3.427, -12.242], [1.262, 0.701, -10.931], [1.243, 3.55, -10.301], [-0.062, 5.922, -10.299], [2.647, 5.868, -10.256], [-1.183, 2.025, -10.161], [3.492, 2.178, -10.285], [-2.456, 4.584, -10.199], [1.254, 5.096, -8.534], [5.022, 2.92, -8.499], [3.762, 0.749, -8.488], [1.251, 0.732, -8.471], [-0.014, 2.914, -8.483], [2.506, 2.916, -8.474], [-1.261, 5.103, -8.466], [3.782, 5.092, -8.468], [6.287, 0.72, -8.461], [5.023, 1.452, -7.988], [-1.258, 3.65, -7.978], [2.497, 1.457, -7.984], [-2.524, 5.838, -7.975], [-0.007, 5.834, -8.0], [1.246, 3.64, -7.999], [2.517, 5.816, -7.987], [0.003, 1.454, -7.987], [3.759, 3.646, -7.975], [5.034, 1.464, -6.422], [2.513, 1.458, -6.419], [-1.264, 3.641, -6.418], [-0.002, 5.823, -6.426], [-0.002, 1.462, -6.418], [2.517, 5.817, -6.423], [-2.52, 5.818, -6.414], [1.252, 3.639, -6.426], [3.773, 3.638, -6.415], [-0.002, 4.369, -5.92], [2.51, 4.366, -5.916], [5.033, 0.006, -5.921], [2.511, 0.007, -5.913], [-2.522, 4.364, -5.909], [1.257, 2.185, -5.914], [3.774, 2.186, -5.912], [0.0, 0.008, -5.914], [-1.263, 2.19, -5.911], [-0.002, 4.366, -4.369], [5.035, 0.004, -4.372], [2.516, 4.365, -4.368], [1.258, 2.187, -4.368], [-2.518, 4.364, -4.365], [2.52, 0.002, -4.366], [3.776, 2.181, -4.368], [-0.006, 0.002, -4.369], [6.291, 2.185, -4.367], [5.032, 2.911, -3.853], [3.775, 5.092, -3.854], [6.292, 0.731, -3.855], [-0.002, 2.911, -3.855], [-1.26, 5.093, -3.854], [1.256, 0.729, -3.86], [2.518, 2.911, -3.855], [1.257, 5.092, -3.856], [3.776, 0.728, -3.855], [5.036, 2.907, -2.313], [3.777, 5.088, -2.313], [6.294, 0.727, -2.313], [0.0, 2.907, -2.313], [-1.259, 5.088, -2.313], [1.259, 0.727, -2.313], [2.518, 2.907, -2.313], [1.259, 5.088, -2.313], [3.777, 0.727, -2.313], [-1.259, 3.634, -1.799], [-2.518, 5.814, -1.799], [0.0, 1.454, -1.799], [1.259, 3.634, -1.799], [0.0, 5.814, -1.799], [2.518, 1.454, -1.799], [3.777, 3.634, -1.799], [2.518, 5.814, -1.799], [5.036, 1.454, -1.799], [-1.259, 3.634, -0.257], [-2.518, 5.814, -0.257], [0.0, 1.454, -0.257], [1.259, 3.634, -0.257], [0.0, 5.814, -0.257], [2.518, 1.454, -0.257], [3.777, 3.634, -0.257], [2.518, 5.814, -0.257], [5.036, 1.454, -0.257], [0.0, 4.361, 0.257], [-1.259, 6.541, 0.257], [1.259, 2.18, 0.257], [2.518, 4.361, 0.257], [1.259, 6.541, 0.257], [3.777, 2.18, 0.257], [5.036, 4.361, 0.257], [0.0, 0.0, 0.257], [-1.259, 2.18, 0.257], [0.0, 4.361, 1.799], [-1.259, 6.541, 1.799], [1.259, 2.18, 1.799], [2.518, 4.361, 1.799], [1.259, 6.541, 1.799], [3.777, 2.18, 1.799], [5.036, 4.361, 1.799], [0.0, 0.0, 1.799], [-1.259, 2.18, 1.799], [1.259, 5.088, 2.313], [3.777, 0.727, 2.313], [2.518, 2.907, 2.313], [3.777, 5.088, 2.313], [6.294, 0.727, 2.313], [5.036, 2.907, 2.313], [-1.259, 5.088, 2.313], [1.259, 0.727, 2.313], [0.0, 2.907, 2.313], [1.257, 5.086, 3.854], [3.775, 0.728, 3.855], [2.518, 2.908, 3.855], [3.776, 5.085, 3.856], [6.291, 0.728, 3.856], [5.034, 2.908, 3.854], [-1.26, 5.088, 3.854], [1.258, 0.728, 3.856], [-0.001, 2.907, 3.855], [2.517, 1.454, 4.37], [-2.519, 5.814, 4.369], [-0.001, 5.814, 4.368], [2.516, 5.814, 4.366], [5.033, 1.455, 4.37], [3.776, 3.633, 4.37], [1.258, 3.633, 4.37], [-1.26, 3.634, 4.367], [-0.002, 1.454, 4.368], [-2.519, 5.816, 5.913], [-0.002, 5.815, 5.911], [2.514, 5.815, 5.909], [2.52, 1.455, 5.914], [3.775, 3.632, 5.912], [1.255, 3.634, 5.913], [-0.001, 1.454, 5.91], [-1.259, 3.632, 5.907], [5.031, 1.455, 5.913], [3.776, 2.182, 6.432], [-3.78, 6.541, 6.421], [1.259, 2.18, 6.421], [1.255, 6.542, 6.424], [-0.005, 4.36, 6.425], [5.036, 4.359, 6.418], [2.516, 4.361, 6.421], [2.518, 0.002, 6.426], [-1.261, 2.181, 6.421], [7.553, -0.004, 7.967], [3.778, 2.182, 7.983], [1.259, 2.181, 7.969], [5.032, -0.0, 7.973], [-0.003, 4.358, 7.972], [-2.516, 4.363, 7.967], [2.512, 4.359, 7.97], [2.514, 0.002, 7.975], [-1.259, 2.178, 7.969], [1.255, 0.729, 8.469], [3.774, 5.079, 8.472], [6.292, 0.723, 8.466], [-1.258, 5.09, 8.472], [1.252, 5.086, 8.474], [3.772, 0.73, 8.487], [2.517, 2.909, 8.477], [-0.001, 2.901, 8.476], [5.041, 2.914, 8.475], [1.247, 0.721, 10.027], [6.296, 0.717, 10.023], [3.772, 5.087, 10.036], [-1.265, 5.103, 10.046], [2.514, 2.903, 10.05], [0.002, 2.887, 10.049], [5.044, 2.904, 10.045], [1.264, 5.091, 10.043], [3.774, 0.745, 10.077], [-0.002, 5.848, 10.497], [2.506, 1.462, 10.542], [-2.531, 5.81, 10.528], [-0.014, 1.43, 10.529], [2.52, 5.805, 10.528], [-1.239, 3.643, 10.523], [5.042, 1.459, 10.538], [1.257, 3.626, 10.534], [3.78, 3.624, 10.566], [1.268, 0.679, 12.292], [0.076, 4.542, 12.124], [6.156, 0.573, 12.349], [5.222, 2.948, 12.3], [2.424, 2.89, 12.414], [3.774, 5.063, 12.392], [3.674, 0.512, 13.24], [0.004, 2.527, 13.788], [1.52, 4.917, 14.517], [-1.574, 5.323, 14.446], [5.146, 1.679, 14.862], [3.911, 3.934, 15.085], [-0.298, 3.418, 16.198], [7.242, 0.248, 15.591], [2.195, 1.69, 15.628], [0.446, 6.182, 16.608], [5.235, 2.355, 17.395], [-2.324, 5.686, 17.248], [2.326, 3.959, 17.308], [0.516, 1.736, 18.054], [3.223, 1.199, 18.629], [-0.515, 4.569, 18.785], [2.36, 6.216, 18.574], [4.179, 3.991, 19.176], [1.33, 0.177, 20.34], [1.367, 3.156, 20.34], [6.324, 1.704, 20.327], [0.517, 6.182, 20.791]]}}, {"contact_face": "(111)", "contact_strains_percent": [5.1, 5.1], "area_angstrom2": 49.4, "formula": "C164Au9Ti31", "electron_barrier_eV": 3.99, "hole_barrier_eV": 1.3, "interface_energy_J_per_m2": 2.51, "k_mesh": [4, 4, 1], "largest_force_eV_per_angstrom": 0.2, "relaxation_settled": true, "thickest_mixed_layer_angstrom": 0.0, "contact_atoms": 40, "contact_atoms_over_3.6_angstrom_from_the_semiconductors": 26, "structure_from_the_learned_potential": {"lattice_angstrom": [[7.553, 0.0, 0.0], [-3.777, 6.541, 0.0], [1.494, -0.538, 33.153]], "species": ["Ti", "Ti", "Ti", "Au", "Ti", "Au", "Ti", "Ti", "Ti", "Ti", "Ti", "C", "C", "C", "C", "C", "C", "C", "C", "C", "C", "C", "C", "C", "C", "C", "C", "C", "C", "C", "C", "C", "C", "C", "C", "C", "C", "C", "C", "C", "C", "C", "C", "C", "C", "C", "C", "C", "C", "C", "C", "C", "C", "C", "C", "C", "C", "C", "C", "C", "C", "C", "C", "C", "C", "C", "C", "C", "C", "C", "C", "C", "C", "C", "C", "C", "C", "C", "C", "C", "C", "C", "C", "C", "C", "C", "C", "C", "C", "C", "C", "C", "C", "C", "C", "C", "C", "C", "C", "C", "C", "C", "C", "C", "C", "C", "C", "C", "C", "C", "C", "C", "C", "C", "C", "C", "C", "C", "C", "C", "C", "C", "C", "C", "C", "C", "C", "C", "C", "C", "C", "C", "C", "C", "C", "C", "C", "C", "C", "C", "C", "C", "C", "C", "C", "C", "C", "C", "C", "C", "C", "C", "C", "C", "C", "C", "C", "C", "C", "C", "C", "C", "C", "C", "C", "C", "C", "C", "C", "C", "C", "C", "C", "C", "C", "Ti", "Ti", "Ti", "Ti", "Ti", "Ti", "Ti", "Au", "Au", "Ti", "Ti", "Ti", "Au", "Ti", "Ti", "Ti", "Au", "Ti", "Ti", "Ti", "Au", "Ti", "Ti", "Ti", "Au", "Ti", "Ti", "Ti", "Au"], "cartesian_positions_angstrom": [[5.162, 0.317, -13.06], [0.379, 2.014, -12.81], [4.401, 5.101, -12.785], [3.202, 2.325, -12.258], [1.451, 4.62, -11.777], [7.2, 0.246, -10.987], [-1.231, 6.331, -10.48], [-0.974, 3.684, -10.329], [4.913, 1.293, -10.232], [3.675, 3.957, -10.156], [1.395, 2.326, -10.119], [1.155, 4.917, -9.938], [5.032, 2.917, -8.516], [1.286, 0.736, -8.507], [-1.249, 5.085, -8.502], [6.29, 0.724, -8.498], [0.013, 2.907, -8.469], [3.761, 0.709, -8.481], [1.239, 5.071, -8.476], [2.549, 2.926, -8.434], [3.768, 5.12, -8.448], [-1.249, 3.632, -8.013], [0.0, 1.454, -8.021], [-2.508, 5.825, -8.02], [5.041, 1.448, -8.008], [2.509, 5.824, -7.988], [3.784, 3.658, -7.96], [2.535, 1.455, -7.967], [1.271, 3.627, -7.934], [-0.008, 5.812, -7.961], [-1.254, 3.638, -6.428], [3.785, 3.646, -6.411], [-2.509, 5.829, -6.434], [5.026, 1.454, -6.431], [0.009, 1.444, -6.435], [2.526, 1.461, -6.406], [2.51, 5.823, -6.43], [1.266, 3.634, -6.402], [0.001, 5.817, -6.413], [-1.257, 2.174, -5.936], [-3.78, 6.54, -5.917], [-2.512, 4.371, -5.92], [0.004, 4.361, -5.9], [2.521, 0.006, -5.909], [2.521, 4.371, -5.906], [5.037, 0.005, -5.908], [1.26, 2.18, -5.912], [3.781, 2.19, -5.904], [-3.777, 6.54, -4.369], [0.0, 4.358, -4.362], [-1.255, 2.181, -4.378], [-1.257, 6.55, -4.369], [-2.509, 4.363, -4.368], [2.522, 4.367, -4.365], [1.257, 6.541, -4.363], [1.257, 2.181, -4.374], [3.779, 2.184, -4.358], [5.042, 2.911, -3.861], [3.786, 5.089, -3.853], [6.298, 0.729, -3.857], [0.003, 2.906, -3.848], [-1.255, 5.096, -3.855], [1.257, 0.73, -3.851], [2.514, 2.91, -3.851], [1.259, 5.085, -3.848], [3.777, 0.729, -3.851], [5.036, 2.907, -2.313], [3.777, 5.088, -2.313], [6.294, 0.727, -2.313], [0.0, 2.907, -2.313], [-1.259, 5.088, -2.313], [1.259, 0.727, -2.313], [2.518, 2.907, -2.313], [1.259, 5.088, -2.313], [3.777, 0.727, -2.313], [-1.259, 3.634, -1.799], [-2.518, 5.814, -1.799], [0.0, 1.454, -1.799], [1.259, 3.634, -1.799], [0.0, 5.814, -1.799], [2.518, 1.454, -1.799], [3.777, 3.634, -1.799], [2.518, 5.814, -1.799], [5.036, 1.454, -1.799], [-1.259, 3.634, -0.257], [-2.518, 5.814, -0.257], [0.0, 1.454, -0.257], [1.259, 3.634, -0.257], [0.0, 5.814, -0.257], [2.518, 1.454, -0.257], [3.777, 3.634, -0.257], [2.518, 5.814, -0.257], [5.036, 1.454, -0.257], [0.0, 4.361, 0.257], [-1.259, 6.541, 0.257], [1.259, 2.18, 0.257], [2.518, 4.361, 0.257], [1.259, 6.541, 0.257], [3.777, 2.18, 0.257], [5.036, 4.361, 0.257], [0.0, 0.0, 0.257], [-1.259, 2.18, 0.257], [0.0, 4.361, 1.799], [-1.259, 6.541, 1.799], [1.259, 2.18, 1.799], [2.518, 4.361, 1.799], [1.259, 6.541, 1.799], [3.777, 2.18, 1.799], [5.036, 4.361, 1.799], [0.0, 0.0, 1.799], [-1.259, 2.18, 1.799], [1.259, 5.088, 2.313], [3.777, 0.727, 2.313], [2.518, 2.907, 2.313], [3.777, 5.088, 2.313], [6.294, 0.727, 2.313], [5.036, 2.907, 2.313], [-1.259, 5.088, 2.313], [1.259, 0.727, 2.313], [0.0, 2.907, 2.313], [1.263, 5.088, 3.85], [3.785, 0.733, 3.855], [2.526, 2.904, 3.851], [3.776, 5.089, 3.85], [6.296, 0.724, 3.857], [5.033, 2.902, 3.855], [-1.255, 5.083, 3.855], [1.257, 0.723, 3.852], [0.003, 2.907, 3.853], [-1.26, 3.626, 4.361], [0.006, 5.818, 4.36], [2.519, 1.45, 4.362], [1.266, 3.632, 4.355], [5.041, 1.453, 4.38], [-2.515, 5.809, 4.365], [2.518, 5.812, 4.366], [0.001, 1.454, 4.369], [3.778, 3.638, 4.365], [-1.25, 3.631, 5.902], [0.006, 5.81, 5.905], [2.516, 1.454, 5.905], [-2.514, 5.81, 5.905], [1.262, 3.63, 5.897], [2.515, 5.814, 5.911], [3.771, 3.635, 5.905], [0.009, 1.454, 5.915], [5.034, 1.453, 5.931], [0.009, 4.357, 6.411], [-2.514, 4.354, 6.4], [7.554, -0.007, 6.41], [1.265, 2.186, 6.42], [-1.251, 6.535, 6.409], [2.511, 4.366, 6.418], [6.304, 2.176, 6.418], [3.764, 2.19, 6.417], [1.259, 6.538, 6.423], [5.036, 4.346, 7.944], [0.012, 4.358, 7.956], [2.517, 0.001, 7.957], [7.547, 0.001, 7.97], [1.265, 2.182, 7.99], [-1.25, 2.175, 7.987], [3.767, 2.177, 7.994], [2.504, 4.378, 8.0], [5.03, 0.005, 8.017], [1.273, 0.727, 8.42], [3.752, 0.735, 8.454], [5.046, 2.898, 8.453], [3.787, 5.067, 8.467], [-1.254, 5.072, 8.474], [0.015, 2.912, 8.48], [2.488, 2.934, 8.49], [1.239, 5.093, 8.514], [6.305, 0.717, 8.512], [-1.216, 5.002, 9.966], [-3.173, 6.315, 10.11], [3.796, 3.314, 10.178], [-1.225, 2.205, 10.224], [0.437, 6.494, 10.352], [0.936, 3.751, 10.461], [-1.681, 4.631, 11.817], [2.096, 1.362, 11.955], [2.608, 6.352, 11.962], [4.724, 2.026, 12.5], [2.836, 3.97, 13.042], [0.035, 2.521, 13.044], [0.16, 5.7, 13.245], [-2.722, 6.278, 13.938], [-1.85, 3.53, 14.62], [2.851, 1.92, 14.701], [5.758, 0.285, 14.596], [0.988, 4.06, 15.298], [-0.926, 6.261, 15.986], [3.756, 4.604, 16.008], [-0.012, 1.384, 16.04], [4.757, 1.87, 16.734], [1.871, 5.702, 17.439], [-0.973, 4.084, 17.445], [1.864, 2.447, 17.532], [-2.77, 6.268, 18.168], [-0.919, 1.906, 18.924], [3.775, 0.244, 18.842], [3.911, 3.507, 18.758], [0.914, 4.117, 19.646]]}, "structure_relaxed_in_r2scan": {"lattice_angstrom": [[7.553, 0.0, 0.0], [-3.777, 6.541, 0.0], [1.429, -0.464, 33.054]], "species": ["Ti", "Ti", "Ti", "Au", "Ti", "Au", "Ti", "Ti", "Ti", "Ti", "Ti", "C", "C", "C", "C", "C", "C", "C", "C", "C", "C", "C", "C", "C", "C", "C", "C", "C", "C", "C", "C", "C", "C", "C", "C", "C", "C", "C", "C", "C", "C", "C", "C", "C", "C", "C", "C", "C", "C", "C", "C", "C", "C", "C", "C", "C", "C", "C", "C", "C", "C", "C", "C", "C", "C", "C", "C", "C", "C", "C", "C", "C", "C", "C", "C", "C", "C", "C", "C", "C", "C", "C", "C", "C", "C", "C", "C", "C", "C", "C", "C", "C", "C", "C", "C", "C", "C", "C", "C", "C", "C", "C", "C", "C", "C", "C", "C", "C", "C", "C", "C", "C", "C", "C", "C", "C", "C", "C", "C", "C", "C", "C", "C", "C", "C", "C", "C", "C", "C", "C", "C", "C", "C", "C", "C", "C", "C", "C", "C", "C", "C", "C", "C", "C", "C", "C", "C", "C", "C", "C", "C", "C", "C", "C", "C", "C", "C", "C", "C", "C", "C", "C", "C", "C", "C", "C", "C", "C", "C", "C", "C", "C", "C", "C", "C", "Ti", "Ti", "Ti", "Ti", "Ti", "Ti", "Ti", "Au", "Au", "Ti", "Ti", "Ti", "Au", "Ti", "Ti", "Ti", "Au", "Ti", "Ti", "Ti", "Au", "Ti", "Ti", "Ti", "Au", "Ti", "Ti", "Ti", "Au"], "cartesian_positions_angstrom": [[5.179, 0.356, -13.014], [0.388, 2.123, -12.896], [4.515, 5.11, -12.783], [3.26, 2.352, -12.211], [1.496, 4.669, -11.782], [7.31, 0.312, -11.115], [-1.144, 6.279, -10.557], [-0.965, 3.702, -10.439], [4.998, 1.167, -10.18], [3.652, 4.04, -10.147], [1.346, 2.338, -10.126], [1.124, 4.926, -9.944], [5.039, 2.908, -8.533], [1.285, 0.734, -8.514], [-1.254, 5.095, -8.522], [6.293, 0.718, -8.474], [0.003, 2.901, -8.479], [3.751, 0.7, -8.476], [1.226, 5.074, -8.462], [2.539, 2.927, -8.44], [3.77, 5.124, -8.438], [-1.254, 3.637, -8.023], [-0.007, 1.445, -8.02], [-2.511, 5.824, -8.021], [5.035, 1.449, -7.995], [2.505, 5.82, -7.985], [3.787, 3.644, -7.964], [2.53, 1.456, -7.976], [1.253, 3.631, -7.939], [-0.015, 5.812, -7.956], [-1.259, 3.636, -6.436], [3.785, 3.639, -6.412], [-2.512, 5.824, -6.436], [5.03, 1.456, -6.42], [0.004, 1.449, -6.434], [2.518, 1.458, -6.412], [2.508, 5.815, -6.421], [1.258, 3.63, -6.402], [-0.007, 5.809, -6.415], [-1.256, 2.181, -5.928], [-3.777, 6.542, -5.922], [-2.512, 4.37, -5.923], [-0.004, 4.36, -5.908], [2.516, 0.002, -5.908], [2.518, 4.362, -5.908], [5.029, -0.0, -5.912], [1.256, 2.177, -5.908], [3.777, 2.184, -5.913], [-3.778, 6.54, -4.37], [-0.003, 4.359, -4.365], [-1.259, 2.182, -4.371], [-1.261, 6.544, -4.365], [-2.516, 4.365, -4.373], [2.519, 4.363, -4.366], [1.258, 6.542, -4.367], [1.258, 2.178, -4.366], [3.776, 2.182, -4.365], [5.036, 2.911, -3.857], [3.777, 5.087, -3.856], [6.293, 0.728, -3.859], [-0.0, 2.908, -3.854], [-1.26, 5.088, -3.854], [1.256, 0.727, -3.853], [2.516, 2.91, -3.853], [1.258, 5.087, -3.855], [3.777, 0.727, -3.853], [5.036, 2.907, -2.313], [3.777, 5.088, -2.313], [6.294, 0.727, -2.313], [0.0, 2.907, -2.313], [-1.259, 5.088, -2.313], [1.259, 0.727, -2.313], [2.518, 2.907, -2.313], [1.259, 5.088, -2.313], [3.777, 0.727, -2.313], [-1.259, 3.634, -1.799], [-2.518, 5.814, -1.799], [0.0, 1.454, -1.799], [1.259, 3.634, -1.799], [0.0, 5.814, -1.799], [2.518, 1.454, -1.799], [3.777, 3.634, -1.799], [2.518, 5.814, -1.799], [5.036, 1.454, -1.799], [-1.259, 3.634, -0.257], [-2.518, 5.814, -0.257], [0.0, 1.454, -0.257], [1.259, 3.634, -0.257], [0.0, 5.814, -0.257], [2.518, 1.454, -0.257], [3.777, 3.634, -0.257], [2.518, 5.814, -0.257], [5.036, 1.454, -0.257], [0.0, 4.361, 0.257], [-1.259, 6.541, 0.257], [1.259, 2.18, 0.257], [2.518, 4.361, 0.257], [1.259, 6.541, 0.257], [3.777, 2.18, 0.257], [5.036, 4.361, 0.257], [0.0, 0.0, 0.257], [-1.259, 2.18, 0.257], [0.0, 4.361, 1.799], [-1.259, 6.541, 1.799], [1.259, 2.18, 1.799], [2.518, 4.361, 1.799], [1.259, 6.541, 1.799], [3.777, 2.18, 1.799], [5.036, 4.361, 1.799], [0.0, 0.0, 1.799], [-1.259, 2.18, 1.799], [1.259, 5.088, 2.313], [3.777, 0.727, 2.313], [2.518, 2.907, 2.313], [3.777, 5.088, 2.313], [6.294, 0.727, 2.313], [5.036, 2.907, 2.313], [-1.259, 5.088, 2.313], [1.259, 0.727, 2.313], [0.0, 2.907, 2.313], [1.257, 5.086, 3.856], [3.777, 0.728, 3.859], [2.518, 2.907, 3.855], [3.776, 5.088, 3.855], [6.296, 0.728, 3.858], [5.032, 2.907, 3.856], [-1.258, 5.088, 3.854], [1.257, 0.727, 3.855], [0.002, 2.906, 3.854], [-1.259, 3.63, 4.362], [0.001, 5.815, 4.371], [2.515, 1.453, 4.368], [1.26, 3.632, 4.367], [5.036, 1.454, 4.372], [-2.518, 5.814, 4.365], [2.516, 5.815, 4.367], [0.001, 1.454, 4.37], [3.773, 3.634, 4.368], [-1.257, 3.634, 5.906], [0.001, 5.816, 5.915], [2.514, 1.455, 5.916], [-2.517, 5.816, 5.907], [1.261, 3.636, 5.91], [2.514, 5.817, 5.918], [3.769, 3.638, 5.911], [0.007, 1.456, 5.92], [5.032, 1.456, 5.927], [0.002, 4.359, 6.414], [-2.521, 4.358, 6.404], [7.554, -0.001, 6.415], [1.264, 2.188, 6.433], [-1.259, 6.537, 6.419], [2.511, 4.367, 6.42], [6.299, 2.181, 6.421], [3.765, 2.19, 6.427], [1.257, 6.544, 6.432], [5.037, 4.347, 7.95], [0.003, 4.359, 7.958], [2.516, 0.007, 7.974], [7.549, 0.005, 7.97], [1.264, 2.184, 8.017], [-1.251, 2.177, 7.994], [3.765, 2.179, 8.007], [2.499, 4.376, 7.998], [5.029, 0.006, 8.012], [1.279, 0.737, 8.456], [3.748, 0.749, 8.462], [5.037, 2.893, 8.462], [3.777, 5.081, 8.453], [-1.259, 5.07, 8.47], [0.016, 2.917, 8.491], [2.497, 2.933, 8.517], [1.236, 5.093, 8.498], [6.301, 0.725, 8.515], [-1.264, 4.946, 9.971], [-3.316, 6.377, 10.131], [3.866, 3.572, 10.153], [-1.217, 2.299, 10.254], [0.58, 6.448, 10.271], [0.965, 3.757, 10.476], [-1.688, 4.768, 11.831], [2.191, 1.464, 11.786], [2.576, 6.519, 12.041], [4.724, 2.184, 12.442], [2.784, 4.081, 12.917], [0.106, 2.568, 13.025], [0.182, 5.803, 13.258], [-2.705, 6.401, 13.83], [-1.875, 3.616, 14.582], [2.862, 2.007, 14.602], [5.73, 0.458, 14.594], [0.995, 4.154, 15.255], [-0.949, 6.374, 15.933], [3.764, 4.74, 15.894], [0.039, 1.463, 15.958], [4.754, 2.001, 16.669], [1.884, 5.793, 17.361], [-0.915, 4.202, 17.377], [1.909, 2.564, 17.4], [-2.782, 6.367, 18.074], [-0.964, 1.988, 18.779], [3.773, 0.365, 18.756], [3.928, 3.608, 18.684], [0.926, 4.234, 19.522]]}}], "notes_on_the_results": {"notes": ["the search could add or remove atoms at the chemical potentials given, as if from a reservoir, and the interface energy includes what that gained; had the two crystals been their only source, with pure elements left over, the same cells would give 2.65 J/m², or less if those elements reacted in turn"]}, "run_times": ["structure search with the learned potential PET-MAD, 2 runs (204 to 218 atoms): 656 to 1,034 s each on 16 vCPUs (AMD EPYC).", "r²SCAN relaxation in our DFT code, 2 runs (204 to 218 atoms): 407 to 557 s each on 16 vCPUs (Intel Xeon).", "r²SCAN single point in our DFT code (218 atoms): 909 s on 16 vCPUs (Intel Xeon).", "r²SCAN single point in our DFT code (204 atoms): 185 s on 16 vCPUs (Intel Xeon)."]}